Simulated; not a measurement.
{"formula": "ZrRuAl", "space_group": "Cmcm", "property": "relaxed structure and formation energy", "method": {"name": "r²SCAN", "program": "dft", "known_error": "On alloys and other crystals with few anions or none in our tests, it missed measured formation enthalpies by 0.05 eV per atom and volumes by 1.5% on average. Its competing phases and elements may have used any of our builds. Put on one zero, their energies agreed within 0.13 meV per atom in nine of ten, but about one magnetic run in fifty ended in another state."}, "notes": ["A learned potential took the relaxation's first steps, and DFT finished it. No distortion of lower symmetry was looked for, except any that an order of spins or orbitals brings, so the crystal may be unstable against one.", "The hull is built from a list of measured and predicted phases of these elements, in the same method. Most of those were relaxed by a learned potential and then loosely by DFT, which in a few left the potential's cell as it was.", "In our tests the cohesive energies of 22 transition metals missed by 0.4 eV per atom on average, and a compound carries its elements' errors in proportion.", "The states at the Fermi level are averaged over about 0.1 eV.", "The formation energy is relative to ω-Zr (lower in r²SCAN than its usual form), hcp Ru and fcc Al.", "Our list of phases has no other structure of this formula, so none was compared."], "values": {"formation_energy_eV_per_atom": -0.683, "energy_above_hull_meV_per_atom": 65, "cohesive_energy_eV_per_atom": 5.88, "band_gap_eV": 0.0, "states_at_fermi_level_per_eV_per_atom": 0.54, "unenhanced_sommerfeld_coefficient_mJ_per_K2_per_mol_of_atoms": 1.27, "density_g_per_cm3": 7.08, "volume_Å3_per_atom": 17.14, "magnetic_order": "none", "dimensions_of_bonding": 3, "is_polar": false, "nearest_neighbours_Å": {"Ru–Al": 2.59, "Zr–Ru": 2.75}, "neighbours": {"Zr": "5 Ru (2 at 2.75, 1 at 2.84 and 2 at 2.92 Å), 6 Al (2 at 2.99 and 4 at 3.16 Å) and 4 Zr at 3.44 Å", "Ru": "4 Al at 2.59 Å, 5 Zr (2 at 2.75, 1 at 2.84 and 2 at 2.92 Å) and 2 Ru at 3.17 Å", "Al": "4 Ru at 2.59 Å, 2 Al at 2.69 Å and 6 Zr (2 at 2.99 and 4 at 3.16 Å)"}, "lowest_mixture_of_other_formulas": [{"formula": "Zr6Ru5Al7", "space_group": "P6_3/mcm", "share_of_atoms": 0.727, "formation_energy_eV_per_atom": -0.745, "structure_is_by_analogy": true}, {"formula": "Zr3Ru4Al", "space_group": "R-3m", "share_of_atoms": 0.242, "formation_energy_eV_per_atom": -0.751, "structure_is_by_analogy": true}, {"formula": "RuAl2", "space_group": "Fddd", "share_of_atoms": 0.03, "formation_energy_eV_per_atom": -0.769, "structure_is_from": "the Materials Project"}], "energy_above_that_mixture_meV_per_atom": 65}, "structure": {"cell": {"a": 4.1, "b": 9.342, "c": 5.371}, "sites": [["Zr", "4c", 0, 0.2858, 0.25], ["Ru", "4c", 0, 0.5904, 0.25], ["Al", "4a", 0, 0, 0]], "relaxed_in": "r²SCAN", "before_relaxation": {"source": "a calculated one from the Alexandria database", "space_group": "Cmcm", "cell": {"a": 4.142, "b": 9.356, "c": 5.383}, "sites": [["Zr", "4c", 0, 0.2859, 0.25], ["Ru", "4c", 0, 0.5902, 0.25], ["Al", "4a", 0, 0, 0]]}}, "notes_on_the_results": {"notes": ["No lower state came from starting with parallel or opposed spins."]}, "run_times": {"relaxation_and_ground_state": ["The learned potential PET-MAD, first guess at the structure, which DFT may not use (6 atoms): 11 s on 4 vCPUs (AMD EPYC).", "r²SCAN single point, 10 runs: from 4 s (6 atoms, 420 k-points, light settings) to 18 s (12 atoms, 160 k-points, spin-polarised, light settings) on 4 vCPUs, summing to 95 s.", "r²SCAN single point, 2 runs (12 atoms, 210 k-points, spin-polarised, light settings): 10 to 13 s each on 16 vCPUs.", "r²SCAN relaxation (6 atoms, 384 k-points, 6 steps): 17 s on 4 vCPUs (AMD EPYC).", "r²SCAN single point with band energies (6 atoms, 480 k-points, bands at 333 k-points): 6 s on 16 vCPUs (AMD EPYC).", "Together these used 16 vCPU-minutes."]}}